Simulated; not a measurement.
{"formula": "InSb", "space_group": "Cmcm", "property": "optical response and colour of a metal", "method": {"name": "r²SCAN+rVV10", "program": "dft", "known_error": "In our tests on 21 metals, its reflectance near 633 nm missed the measured one by 4 percentage points in the median, but by 19 to 28 in copper, TiN and AuAl₂, and in an earlier test by 38 in VN."}, "notes": ["The spectrum is that of independent particles, without local fields or spin–orbit coupling. The free electrons' damping isn't calculated, but taken as 0.1 eV. The transitions between bands are smeared by 0.1 eV, and their lifetimes, which would smooth peaks and dips, are left out.", "A reflectance is a flat surface's at normal incidence, and the colour is that of its mirror reflection in daylight. They and ε are means over polarisations. The film is free-standing and has that mean ε, and the sunlight is AM1.5G. The sphere is far smaller than the wavelength, and a value for a range is a mean over photon energy.", "The lowest plasmon is taken as the first energy at which ε₁ rises through zero with an ε₂ under 2, or under 5 if that zero is sharp. The strongest peak of energy loss can lie far higher. Over 8 eV ε₁ often grazes zero, so the plasmon can be many eV wide, and another zero could have counted. Its energy hasn't been tested against measurement.", "The remaining notes are on the crystal's structure and ground state.", "A real form can lie above another if it is made at high pressure or temperature. DFT can also misrank two forms, as r²SCAN puts rutile above anatase, and hcp Co above bcc."], "structure": {"cell": {"a": 6.008, "b": 6.187, "c": 18.036}, "sites": [["In", "4c", 0, 0.0574, 0.25], ["In", "8f", 0, 0.4291, 0.0891], ["Sb", "4c", 0, 0.5546, 0.25], ["Sb", "8f", 0, 0.0707, 0.576]], "relaxed_in": "r²SCAN+rVV10", "starting_structure": "a calculated one from the Materials Project"}, "values": {"unscreened_plasma_energy_of_free_electrons_eV": 6.11, "least_unscreened_plasma_energy_over_polarisations_eV": 3.63, "polarisation_of_plasmon_and_onset": "along a", "lowest_plasmon_eV": 13.56, "interband_onset_eV": null, "reflectance_percent": {"450 nm": 73, "550 nm": 72, "633 nm": 70, "650 nm": 69}, "permittivity_at_633_nm": {"ε1": -9.7, "ε2": 42}, "interband_ε2": {"0.5 eV": 35, "0.75 eV": 34, "1 eV": 36, "1.25 eV": 39, "1.5 eV": 40, "2 eV": 41, "3 eV": 14, "5 eV": 4.6}, "plasmonic_quality_−ε1/ε2_at_633_nm": 0.23, "colour_CIELAB": {"L*": 88, "a*": -1, "b*": -1, "C*": 2}, "sunlight_absorbed_by_an_opaque_piece_percent": 29, "daylight_through_a_10_nm_film_percent": 10, "width_of_hyperbolic_range_eV": 0.0, "absorption_of_a_small_sphere_in_water_um2_per_um3": {"400 to 700 nm": 8.5, "700 to 1350 nm": 3.1}, "mean_interband_ε2_from_800_to_2500_nm": 36}, "ground_state": {"method": "r²SCAN+rVV10", "program": "dft", "energy_above_hull_meV_per_atom": 136, "magnetic_order": "none"}, "notes_on_the_results": {"notes": ["The free electrons' plasma energy is 6.11 eV (7.3 along a, 6.7 along b and 3.6 along c). The plasmon is given for light polarised along a, where the crystal conducts best. With the transitions between bands, the lowest plasmon lies at 13.56 eV, where that polarisation's ε₁ rises through zero and ε₂, with the free electrons' part, is 0.23.", "Up to 8 eV, the mean ε₂ of the transitions between bands has a local peak of 42 at 1.9 eV. For light polarised along a, the ε₂ of the transitions between bands is already over 1 at 0.3 eV, the lowest energy that is looked at, so no onset is given. A clear window, in which it stays under 1 just above the plasmon, is looked for only where the plasmon lies under 5 eV.", "At 633 nm, depending on the polarisation, it reflects 72% along a, 68% along b and 70% along c, a contrast of 4 points.", "The absorption of a small sphere of it in water has no strong, clear peak between 0.5 and 5 eV, but rises to 102 μm² per μm³ by 5 eV. The sphere's plasmon needs ε₁ near −3.5 and a small ε₂.", "From 0.51 eV to 1.95 eV, ε₁ is negative for one polarisation and positive for another. But to count as hyperbolic it has to be larger in size than ε₂ in both, and no such range is 0.05 eV wide. Within that stretch it comes nearest at 0.96 eV, where ε is −26 + 40i along a, −25 + 50i along b and 21 + 31i along c.", "The remaining notes are on the crystal's structure and ground state.", "The crystal lies 136 meV per atom above another structure of this formula, a measured one (COD 9008853) in space group F-43m."]}, "run_times": {"this_property": ["r²SCAN+rVV10 single point with independent-particle optics (12 atoms, 196 k-points, 92 empty bands): 83 min on 4 vCPUs (Intel Xeon 6975P-C)."]}}